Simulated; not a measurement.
{"formula": "MgHgTe2", "space_group": "R3m", "property": "quasiparticle band gap", "method": {"name": "G₀W₀ from r²SCAN, without phonons or spin–orbit coupling, but for the values that name the coupling", "program": "dft", "known_error": "In our tests on 16 semiconductors with heavy atoms, none an oxide, G₀W₀ from r²SCAN missed the measured band gap by 0.2 eV on average without spin–orbit coupling, and by 0.13 with it."}, "notes": ["For the gap with spin–orbit coupling, each band edge is moved as the coupling moves it in r²SCAN.", "The DFT code gives the quasiparticle levels, and our own scripts extrapolate them in plane waves and k-points and interpolate them onto a denser mesh of k-points.", "The remaining notes are on the crystal's structure and ground state.", "The ground state's two gaps alone don't show whether spin–orbit coupling has inverted the bands."], "values": {"band_gap_eV": 1.19, "gap_type": "direct", "valence_top_at": "Γ", "conduction_bottom_at": "Γ", "least_direct_gap_eV": 1.19, "numerical_error_eV": 0.08, "quasiparticle_weight_at_valence_top": 0.74, "quasiparticle_weight_at_conduction_bottom": 0.76, "gap_between_the_same_states_in_r²SCAN_eV": 0.65, "gap_between_the_same_states_with_bare_exchange_eV": 5.3, "band_gap_with_spin_orbit_eV": 0.96, "least_direct_gap_with_spin_orbit_eV": 0.96}, "structure": {"cell": {"a": 4.598, "c": 22.305}, "sites": [["Mg", "3a", 0, 0, 0], ["Hg", "3a", 0, 0, 0.4982], ["Te", "3a", 0, 0, 0.371], ["Te", "3a", 0, 0, 0.8747]], "relaxed_in": "r²SCAN+rVV10", "starting_structure": "a calculated one from the Alexandria database"}, "ground_state": {"method": "r²SCAN+rVV10", "program": "dft", "energy_above_hull_meV_per_atom": 11, "band_gap_eV": 0.63, "band_gap_with_spin_orbit_eV": 0.39, "magnetic_order": "none"}, "notes_on_the_results": {"notes": ["G₀W₀ starts from r²SCAN without rVV10, whose gap on this structure is 0.65 eV.", "On 128 k-points, with the screening and the empty bands cut off at 100 eV, G₀W₀'s gap is an unconverged 1.08 eV. Extrapolating the mesh, from 64 and 128 points, changes that by +0.07 eV. Extrapolating the basis, by runs with harder PAW files and cutoffs of up to 400 eV on a coarser mesh, and by a remainder that is fitted to higher cutoffs in small cells, changes it by +0.05 eV. The numerical error is about ±0.08 eV, mostly from the k-mesh.", "With the coupling, r²SCAN's least direct gap is 0.41 eV. Its bands are taken not to be inverted, since the states on the gap's two sides don't exchange their weights on the elements."]}, "run_times": {"this_property": ["G₀W₀@r²SCAN quasiparticle energies with their ground state, 4 runs (4 atoms): from 4 s (4 k-points, 340 bands, 100 eV screening cutoff) to 22 s (64 k-points, 340 bands, 100 eV screening cutoff) on 4 vCPUs (AMD EPYC), summing to 53 s.", "G₀W₀@r²SCAN quasiparticle energies with their ground state, 2 runs (4 atoms): 13 s (128 k-points, 340 bands, 100 eV screening cutoff) and 27 s (4 k-points, 2,504 bands, 400 eV screening cutoff) on 16 vCPUs.", "r²SCAN+rVV10 single point with band energies (4 atoms, 196 k-points, bands at 12 k-points): 4 s on 4 vCPUs (AMD EPYC 9R45).", "r²SCAN single point, 2 runs (4 atoms): 4 s (64 k-points) and 5 s (256 k-points) on 4 vCPUs (AMD EPYC 9R45).", "r²SCAN single point with band energies, 2 runs (4 atoms, 196 k-points): 7 s (bands at 3 k-points) and 10 s (bands at 98 k-points) on 4 vCPUs.", "r²SCAN+SOC single point with band energies (4 atoms, 108 k-points, with a search for the band edges over many further k-points): 7 s on 16 vCPUs (AMD EPYC).", "r²SCAN+SOC single point with band energies (4 atoms, 108 k-points, bands at 7 k-points): 16 s on 4 vCPUs (AMD EPYC).", "r²SCAN single point with band energies, 2 runs (4 atoms): 5 s (108 k-points, bands at 7 k-points) and 6 s (196 k-points, bands at 1 k-point) on 4 vCPUs (AMD EPYC).", "r²SCAN+rVV10 single point with band energies (4 atoms, 196 k-points, bands at 1 k-point): 6 s on 4 vCPUs (AMD EPYC).", "Together these used 20 vCPU-minutes."]}}